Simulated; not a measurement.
{"formula": "Na4LaSc3Se8", "space_group": "R-3m", "property": "refractive index and optical absorption", "method": {"name": "r²SCAN by independent particles, moved to HSE06's gap, without excitons, local fields, phonons or spin–orbit coupling", "program": "dft", "known_error": "In our tests on 54 crystals with direct gaps over 1.2 eV, it missed the refractive index measured below the gap by 3% on average, while Abbe numbers were about a quarter too high, and absorption near the edge was often only half the measured."}, "notes": ["r²SCAN misplaces the f levels of La, so the transitions from or to them are unreliable.", "The onsets share the error of HSE06's gap. In our tests on 150 semiconductors to which it gave 1 to 4 eV, HSE06 missed the measured gap by 0.3 eV on average, and was up to about 1 eV too narrow in ionic ones.", "The remaining notes are on the crystal's structure and ground state.", "The gap in r²SCAN is typically 20 to 30% too narrow, by our tests."], "caution": "Some of these results are doubtful; see the notes after them.", "structure": {"cell": {"a": 8.096, "c": 20.691}, "sites": [["Na", "3a", 0, 0, 0], ["Na", "9e", 0.5, 0, 0], ["La", "3b", 0, 0, 0.5], ["Sc", "9d", 0.5, 0, 0.5], ["Se", "6c", 0, 0, 0.2391], ["Se", "18h", 0.1561, 0.8439, 0.0912]], "relaxed_in": "r²SCAN", "starting_structure": "a calculated one from the Alexandria database"}, "values": {"refractive_index_at_long_wavelengths": 2.45, "electronic_permittivity": 6.01, "refractive_index_at_589_nm": 2.67, "refractive_index_at_589_nm_by_polarisation": {"across c": 2.76, "along c": 2.49}, "birefringence_at_long_wavelengths": 0.183, "birefringence_at_589_nm": 0.276, "abbe_number": null, "onset_of_direct_absorption_at_1_per_μm_eV": 3.03, "onset_above_band_gap_eV": 0.68, "onset_of_direct_absorption_at_10_per_μm_eV": 3.13, "direct_absorption_at_589_nm_per_μm": 0, "efficiency_of_an_ideal_solar_cell_0.5_μm_thick_by_direct_absorption_percent": 4.0}, "ground_state": {"method": "r²SCAN", "program": "dft", "energy_above_hull_meV_per_atom": 31, "magnetic_order": "none"}, "notes_on_the_results": {"notes": ["Every transition is moved up by 0.54 eV, which makes the least direct gap 2.35 eV, as in HSE06. That is also its band gap. The calculated cell is nearly 4 copies of a smaller one, whose bands it folds together, so the least direct gap here may be an indirect gap of that smaller cell.", "The transition across r²SCAN's least direct gap, at Γ in this cell's folded zone, is forbidden or nearly so: its Kane energy 2|p|²/m is under 0.01 eV. The first transition at that point whose mean Kane energy is 1 eV or more lies 0.69 eV higher.", "Direct absorption that is under 1 per μm, but can still matter in a thick piece, begins at the least direct gap of 2.35 eV.", "Some polarisation reaches 1 per μm at 3.02 eV, and at 3.21 eV all of them do, a spread of 0.18 eV. By axis, it is first reached at 3.02 eV across c and 3.21 eV along c.", "Up to 9 eV, the mean ε₂, smoothed by 0.1 eV, has peaks of 10 at 3.5 eV, 8.0 at 5.2 eV and 5.8 at 7.9 eV.", "The mean index rises by 0.2318 from 656 to 486 nm, for an Abbe number of 7.2, which doesn't count, since the crystal absorbs at or near those wavelengths.", "Sunlight (AM1.5G) offers 8.2 mA/cm² above the band gap of 2.35 eV, of which a film 500 nm thick on a mirror, with no reflection at its front, absorbs 2.2. With only the radiative loss of a perfect absorber with that gap, a film's efficiency would be 4.0%.", "Spin–orbit coupling, which is left out, narrows the band gap by 0.16 eV, and may move the onsets by as much."]}, "run_times": {"this_property": ["HSE06 single point with band energies (16 atoms, 3×3×3 k-mesh, bands at 3 k-points): 30 s on 16 vCPUs (Intel Xeon).", "r²SCAN single point with independent-particle optics (16 atoms, 50 k-points, 203 bands, k·p interpolation between the k-points): 81 s on 4 vCPUs (Intel Xeon).", "r²SCAN single point with independent-particle optics (16 atoms, 50 k-points, 1 k-point for the optics, 55 empty bands): 19 s on 4 vCPUs (Intel Xeon).", "Together these used 15 vCPU-minutes."]}}